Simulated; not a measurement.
{"formula": "KHg2", "space_group": "Imma", "property": "orbital make-up of the electronic states", "method": {"name": "r²SCAN, with Löwdin's projections of the states", "program": "our DFT code", "known_error": "In our tests on 61 crystals, our DFT code and VASP agreed within 0.05 eV on a centre and 1 point on a share nine times in ten, but another choice of orbitals often changes a share by 10 to 60% of itself, and typically moves a centre by 0.1 eV, or by 0.3 for an early metal's d and 0.7 for a metal's p."}, "notes": ["Our DFT code projects the states on free atoms' orbitals, made orthogonal by Löwdin's method, and our own script averages over energy, so counts and shares are approximate.", "A shell's centre is the mean energy of the middle 80% of its filled states, over all its element's atoms, and its marks are the means around their 10% and 90% points. Its count includes its share of the bonds, so a formally empty shell has one too.", "Energies are from the Fermi level, and states are counted down to −17 eV. A shell may have gaps between its marks, so its centre is a mean and needn't be a level. Weight in a distant band can pull a mark far out, and the centre too.", "Densities of states are of both spins, and are converged to about 5%, except beside narrow peaks and in dips. Those at the Fermi level are averaged over about 0.1 eV, so beside a steep edge they take in its tail.", "The empty d shell of K isn't projected on, though those of Ca, Sr and Ba are. So the other atoms' figures take in part of that weight, and can read up to about a fifth higher than they would beside one of those three.", "These states are calculated without spin–orbit coupling, which would split Hg 5d."], "caution": "Some of these results are doubtful; see the notes after them.", "values": {"filled_shells": {"K 3p": {"electrons_per_atom": 6.0, "centre_eV": -15.42, "lower_mark_eV": -15.5, "upper_mark_eV": -15.4}, "Hg 5d": {"electrons_per_atom": 10.0, "centre_eV": -7.5, "lower_mark_eV": -8.0, "upper_mark_eV": -6.9}}, "states_at_the_fermi_level_per_eV_per_atom": 0.54, "mean_states_per_eV_per_atom_in_ranges_from_the_fermi_level": {"−1.5 to 0 eV": 0.28, "−0.3 to 0 eV": 0.46, "0 to 0.3 eV": 0.53, "0 to 1.5 eV": 0.47}, "shares_at_the_fermi_level_percent": {"Hg 5d": 1, "the rest": 99}, "states_at_the_fermi_level_per_eV_per_atom_of_its_element": {"Hg 5d": 0.005}}, "structure": {"cell": {"a": 5.268, "b": 8.032, "c": 9.007}, "sites": [["K", "4e", 0, 0.25, 0.0482], ["Hg", "8h", 0, 0.0552, 0.6638]], "relaxed_in": "r²SCAN", "starting_structure": "a measured one from the Crystallography Open Database"}, "ground_state": {"method": "r²SCAN", "program": "our DFT code", "energy_above_hull_meV_per_atom": 0, "magnetic_order": "none"}, "notes_on_the_results": {"notes": ["Within 1.5 eV of the Fermi level the density of states, per eV and atom and averaged over about 0.1 eV, is highest (0.61) at +0.55 eV. Within 1.5 eV of the Fermi level it is lowest (0.12) at the lower end of that range.", "The rest of the states lies in shells that aren't named, such as most elements' outer s, or in no orbital, as between the atoms. At the Fermi level it is so large that the named shells are a poor description. Most metals' empty p shells aren't projected on, so their neighbours' counts and shares take in part of that weight."]}, "run_times": {"this_property": ["Our DFT code, r²SCAN single point with density of states (6 atoms, 8×8×8 k-mesh, 15×15×15 k-mesh for the density of states): 34 s on 16 vCPUs (AMD EPYC)."]}}